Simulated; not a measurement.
{"material": "amorphous Sr₀.₇La₀.₃O₀.₇N₀.₃ on monolayer WS₂", "family": "amorphous insulators on monolayer channels", "design": {"channel": "WS2", "host": "Sr", "guest": "La", "share": 0.3, "nitrogen": 0.3}, "what": "one periodic stack of partly crystallised Sr₀.₇La₀.₃O₀.₇N₀.₃ and monolayer WS₂, with two interfaces", "formula": "La16Sr38W12H8N18O39S24", "method": "A stack is periodic, with one perfect trigonal prismatic sheet of 12 formula units between the two faces of a film of the insulator. The film was melted and quenched alone by the learned potential PET-MAD, with every mass set to 25 u, and four hydrogens on each face, which extra anions balance (two H₂O in an oxide). Restraints kept it within 21 Å, the anions apart, and each hydrogen on an anion near its face. That potential, with D3's dispersion, laid the sheet on the film and set the stack's height. Then r²SCAN+rVV10 relaxed its atoms for up to about eight steps at Γ, and r²SCAN at one other k-point lined up the sheet and the film's middle by the potentials at their atoms. The insulator's edges are medians over 6 cells of the glass alone, which PET-MAD quenched and r²SCAN relaxed. They are from PBE0 with 1/ε∞ of exact exchange, in one snapshot of PET-MAD's zero-point and 300 K vibrations. The sheet is cut from the 2H crystal, as r²SCAN+rVV10 relaxes that. Its edges are the free sheet's in HSE06, each moved as spin–orbit coupling moves r²SCAN's. The code is our DFT code, but for the crystal, the spin–orbit shifts and the glass's ε∞, which are VASP's.", "check_against_measurements": {"summary": "This method failed its check, against 20 barriers for holes by photoemission on MoS₂ and WS₂ of one or more layers. A change of insulator was 1.31 eV off (root mean square), where 0.5 was allowed and predicting no change gives 1.28. The values were 1.0 eV off, and the worst, one each of TiO₂ and ZnO, 2.5 eV. Three changes of channel on silica were 0.95 eV off, against 0.57. Six conduction edges by internal photoemission were from 0.4 eV too low to 1.4 eV too high. These figures are from before hydrogen was tethered to the anions in the melt. The channel's gap, which the barrier for electrons subtracts, is unchecked, as are the density, the permittivity and the bonds.", "properties": {}}, "caveats": ["The barriers rest on the dipoles of the film's faces, which the potential and the assumed amount of hydrogen set, and the standard errors leave that out. The potential feels no long-range field, and nothing keeps a film unpolarised. So a stack's barriers are for the film's middle, between faces whose own can differ by 2 eV. An insulator that is grown on a sheet may meet it quite differently, and its screening of the sheet's gap isn't included.", "A stack has a gap if r²SCAN gives it over 0.3 eV at its one k-point. The others are averaged in, and the mean is unsound if they are the majority.", "By our own rule, a cell is partly crystallised if its cations' strongest Bragg peak is over half a perfect crystal's. Glassy ones have 0.15 to 0.4 of it, and some lie between.", "The hybrid's gaps of these glasses can miss those of real films by about 2 eV either way. Silica's is 9.9 eV against a measured 8.9 (Afanas'ev and Stesmans, 2000).", "The quick quench leaves defects in some films, such as molecules of water, or silicon with under four anions."], "caution": "Some of these results are doubtful; see the notes after them.", "this_stack": {"electron_barrier_ev": null, "hole_barrier_ev": null, "r2scan_gap_at_one_k_point_ev": 0.033}, "mean_of_all_stacks": {"electron_barrier_ev": null, "hole_barrier_ev": null, "percent_with_a_gap": 0.0}, "partly_crystallised": true, "strongest_bragg_peak_of_the_cations": 0.933, "closest_pair_across_without_hydrogen": {"atoms": "S–N", "angstrom": 2.74}, "hydrogens_on_no_anion": 0, "oxygens_with_two_or_more_hydrogens": 0, "quench_ps": 15.6, "structure_from_learned_potential": {"lattice_angstrom": [[10.97, 0.0, 0.0], [-5.485, 9.5, 0.0], [0.0, 0.0, 27.648]], "sites_fractional": [["W", 0.1755, 0.6893, 0.0541], ["S", 0.8427, 0.3561, 0.9973], ["S", 0.8403, 0.3556, 0.1096], ["W", 0.3427, 0.0235, 0.0539], ["S", 0.0106, 0.693, 0.9981], ["S", 0.0082, 0.6891, 0.1103], ["W", 0.1755, 0.1908, 0.0547], ["S", 0.8428, 0.8573, 0.9982], ["S", 0.8453, 0.8622, 0.1095], ["W", 0.3429, 0.5237, 0.0554], ["S", 0.009, 0.1905, 0.998], ["S", 0.0089, 0.1916, 0.1118], ["W", 0.5099, 0.8562, 0.055], ["S", 0.1769, 0.5236, 0.998], ["S", 0.1742, 0.5231, 0.1119], ["W", 0.5072, 0.3563, 0.0535], ["S", 0.1756, 0.0235, 0.9976], ["S", 0.1778, 0.0244, 0.1105], ["W", 0.6758, 0.69, 0.0547], ["S", 0.3404, 0.3574, 0.9978], ["S", 0.3421, 0.3566, 0.1118], ["W", 0.8419, 0.0259, 0.0545], ["S", 0.5097, 0.6896, 0.9989], ["S", 0.5102, 0.6902, 0.1126], ["W", 0.6755, 0.1893, 0.0534], ["S", 0.3432, 0.8561, 0.998], ["S", 0.341, 0.8555, 0.1107], ["W", 0.843, 0.5228, 0.0535], ["S", 0.5086, 0.19, 0.9969], ["S", 0.5106, 0.1918, 0.1091], ["W", 0.0108, 0.8584, 0.0545], ["S", 0.6761, 0.5246, 0.9973], ["S", 0.6747, 0.5186, 0.1094], ["W", 0.009, 0.357, 0.0544], ["S", 0.6753, 0.0221, 0.9976], ["S", 0.675, 0.0252, 0.1114], ["O", 0.087, 0.985, 0.7305], ["Sr", 0.4217, 0.6579, 0.5678], ["O", 0.6176, 0.5925, 0.5702], ["O", 0.1773, 0.8516, 0.8281], ["La", 0.3181, 0.7722, 0.4567], ["La", 0.1133, 0.6717, 0.2162], ["O", 0.7171, 0.4707, 0.6885], ["Sr", 0.2717, 0.5826, 0.7514], ["Sr", 0.8738, 0.7193, 0.3057], ["N", 0.2509, 0.0729, 0.5419], ["O", 0.0369, 0.9646, 0.3287], ["N", 0.7153, 0.1537, 0.691], ["O", 0.7733, 0.999, 0.3931], ["O", 0.2748, 0.259, 0.2506], ["La", 0.1203, 0.3507, 0.2248], ["Sr", 0.0099, 0.9552, 0.8228], ["O", 0.4065, 0.4902, 0.3515], ["Sr", 0.6266, 0.771, 0.8002], ["O", 0.6794, 0.472, 0.2623], ["Sr", 0.5053, 0.2035, 0.2677], ["O", 0.135, 0.8402, 0.4289], ["Sr", 0.6816, 0.2869, 0.4928], ["O", 0.132, 0.184, 0.4291], ["N", 0.5121, 0.3797, 0.4594], ["Sr", 0.0574, 0.1432, 0.5302], ["Sr", 0.8937, 0.0589, 0.7135], ["Sr", 0.1533, 0.0252, 0.6407], ["O", 0.0838, 0.662, 0.7267], ["Sr", 0.3175, 0.1113, 0.4555], ["O", 0.1802, 0.5278, 0.8312], ["Sr", 0.3107, 0.4376, 0.456], ["N", 0.6689, 0.7751, 0.2724], ["Sr", 0.9906, 0.2829, 0.8213], ["Sr", 0.0536, 0.4736, 0.5315], ["O", 0.4488, 0.1626, 0.7566], ["O", 0.8159, 0.0275, 0.7976], ["La", 0.9456, 0.5844, 0.4183], ["O", 0.9721, 0.7699, 0.6138], ["O", 0.2479, 0.8653, 0.2683], ["Sr", 0.5846, 0.7417, 0.375], ["N", 0.3497, 0.2913, 0.6497], ["La", 0.6332, 0.4466, 0.795], ["Sr", 0.7918, 0.5113, 0.6017], ["O", 0.1355, 0.5197, 0.4244], ["O", 0.7673, 0.3396, 0.3932], ["Sr", 0.5862, 0.0731, 0.378], ["N", 0.5904, 0.2413, 0.5786], ["La", 0.2255, 0.9057, 0.3456], ["N", 0.8633, 0.5555, 0.497], ["N", 0.2484, 0.7412, 0.5329], ["O", 0.4799, 0.7118, 0.8775], ["N", 0.9777, 0.431, 0.62], ["O", 0.4184, 0.0341, 0.2054], ["O", 0.7194, 0.8108, 0.6842], ["Sr", 0.1595, 0.6972, 0.6403], ["Sr", 0.7907, 0.1744, 0.6031], ["Sr", 0.7523, 0.697, 0.194], ["N", 0.2423, 0.3978, 0.543], ["N", 0.4062, 0.1526, 0.3543], ["Sr", 0.9541, 0.2561, 0.4171], ["O", 0.8573, 0.8803, 0.5007], ["Sr", 0.8447, 0.0376, 0.308], ["N", 0.9999, 0.5539, 0.9042], ["La", 0.2685, 0.9125, 0.7532], ["Sr", 0.2649, 0.246, 0.7519], ["N", 0.3542, 0.9647, 0.6511], ["La", 0.1673, 0.3715, 0.6395], ["O", 0.862, 0.2034, 0.4988], ["N", 0.266, 0.573, 0.2509], ["Sr", 0.341, 0.4375, 0.8612], ["O", 0.9707, 0.7733, 0.2238], ["Sr", 0.7935, 0.844, 0.602], ["La", 0.4147, 0.9945, 0.5686], ["O", 0.9739, 0.0985, 0.6148], ["La", 0.6882, 0.9596, 0.4904], ["N", 0.4582, 0.4999, 0.7719], ["La", 0.8951, 0.3947, 0.7077], ["La", 0.5715, 0.398, 0.3824], ["La", 0.6854, 0.6192, 0.4906], ["O", 0.5395, 0.3972, 0.8745], ["Sr", 0.8517, 0.3615, 0.3047], ["Sr", 0.2129, 0.2226, 0.3398], ["La", 0.5261, 0.2114, 0.6749], ["O", 0.0747, 0.3237, 0.7246], ["O", 0.0277, 0.6156, 0.3296], ["O", 0.5057, 0.0188, 0.4649], ["Sr", 0.055, 0.8107, 0.5296], ["O", 0.3928, 0.8066, 0.3564], ["O", 0.8136, 0.3566, 0.7891], ["O", 0.5118, 0.7138, 0.4617], ["Sr", 0.9552, 0.9288, 0.4169], ["O", 0.4493, 0.8493, 0.7608], ["O", 0.7693, 0.6601, 0.392], ["O", 0.0366, 0.299, 0.3132], ["Sr", 0.9853, 0.6056, 0.817], ["Sr", 0.1784, 0.0117, 0.2207], ["O", 0.6616, 0.1066, 0.2928], ["Sr", 0.4612, 0.5143, 0.2653], ["Sr", 0.5294, 0.8755, 0.6775], ["La", 0.2165, 0.5668, 0.3364], ["Sr", 0.8906, 0.7321, 0.7129], ["Sr", 0.4724, 0.8728, 0.2568], ["O", 0.6181, 0.9211, 0.569], ["N", 0.8051, 0.6818, 0.7971], ["La", 0.4153, 0.3229, 0.5677], ["Sr", 0.5316, 0.5506, 0.6831], ["N", 0.9487, 0.4301, 0.2227], ["N", 0.3384, 0.6076, 0.6529], ["O", 0.1568, 0.2085, 0.83], ["Sr", 0.6374, 0.1025, 0.783], ["Sr", 0.2608, 0.7286, 0.8827], ["H", 0.4644, 0.0727, 0.1748], ["H", 0.8823, 0.3859, 0.1938], ["H", 0.7511, 0.4691, 0.2421], ["H", 0.6962, 0.8531, 0.2467], ["H", 0.9971, 0.4659, 0.9173], ["H", 0.5776, 0.3809, 0.9034], ["H", 0.5395, 0.7358, 0.9056], ["H", 0.9225, 0.558, 0.9229]]}, "structure_after_r2scan": {"lattice_angstrom": [[10.97, 0.0, 0.0], [-5.485, 9.5, 0.0], [0.0, 0.0, 27.648]], "sites_fractional": [["W", 0.1913, 0.7008, 0.0507], ["S", 0.862, 0.3689, 0.9941], ["S", 0.861, 0.3689, 0.1061], ["W", 0.3601, 0.0364, 0.051], ["S", 0.0296, 0.7072, 0.994], ["S", 0.0277, 0.7041, 0.1081], ["W", 0.2067, 0.2123, 0.0516], ["S", 0.8598, 0.8707, 0.9952], ["S", 0.8621, 0.8755, 0.1071], ["W", 0.3594, 0.5328, 0.0524], ["S", 0.0297, 0.2018, 0.9953], ["S", 0.0302, 0.204, 0.1079], ["W", 0.5268, 0.869, 0.0518], ["S", 0.195, 0.5354, 0.9938], ["S", 0.1918, 0.5339, 0.1092], ["W", 0.507, 0.3643, 0.0506], ["S", 0.194, 0.037, 0.9946], ["S", 0.1956, 0.0367, 0.1085], ["W", 0.6944, 0.7021, 0.0518], ["S", 0.3552, 0.3741, 0.9906], ["S", 0.358, 0.3733, 0.1131], ["W", 0.8523, 0.0371, 0.0512], ["S", 0.5281, 0.7013, 0.9959], ["S", 0.5287, 0.7022, 0.1096], ["W", 0.6974, 0.1993, 0.0505], ["S", 0.3602, 0.8689, 0.9945], ["S", 0.3577, 0.867, 0.1077], ["W", 0.8672, 0.5381, 0.05], ["S", 0.5278, 0.2035, 0.9945], ["S", 0.5299, 0.2049, 0.1061], ["W", 0.0279, 0.8712, 0.0517], ["S", 0.6902, 0.5318, 0.9955], ["S", 0.6895, 0.5261, 0.1054], ["W", 0.0282, 0.3704, 0.0507], ["S", 0.6891, 0.0318, 0.9927], ["S", 0.6895, 0.0348, 0.1099], ["O", 0.0784, 0.9785, 0.7333], ["Sr", 0.4174, 0.654, 0.5695], ["O", 0.6139, 0.5866, 0.5727], ["O", 0.1643, 0.8441, 0.8298], ["La", 0.3145, 0.7701, 0.4573], ["La", 0.1103, 0.6712, 0.2148], ["O", 0.7157, 0.4647, 0.6886], ["Sr", 0.2646, 0.578, 0.7537], ["Sr", 0.8717, 0.7178, 0.3047], ["N", 0.2446, 0.069, 0.5433], ["O", 0.0335, 0.9632, 0.3282], ["N", 0.7015, 0.146, 0.6936], ["O", 0.7712, 0.9977, 0.3931], ["O", 0.2683, 0.2612, 0.2507], ["La", 0.1143, 0.3489, 0.2257], ["Sr", 0.0045, 0.9505, 0.8262], ["O", 0.4021, 0.4901, 0.3514], ["Sr", 0.6191, 0.7637, 0.803], ["O", 0.6821, 0.4782, 0.2576], ["Sr", 0.5126, 0.2086, 0.2667], ["O", 0.1317, 0.8393, 0.4292], ["Sr", 0.6781, 0.2845, 0.4921], ["O", 0.128, 0.1809, 0.4291], ["N", 0.5088, 0.3766, 0.4578], ["Sr", 0.0518, 0.1374, 0.5309], ["Sr", 0.8872, 0.0513, 0.715], ["Sr", 0.1454, 0.0173, 0.6423], ["O", 0.0753, 0.6557, 0.7296], ["Sr", 0.3128, 0.109, 0.4568], ["O", 0.1665, 0.5205, 0.8337], ["Sr", 0.309, 0.435, 0.4546], ["N", 0.667, 0.7762, 0.2702], ["Sr", 0.9819, 0.2732, 0.8218], ["Sr", 0.053, 0.4701, 0.5328], ["O", 0.4429, 0.1585, 0.759], ["O", 0.8082, 0.0195, 0.7987], ["La", 0.9434, 0.5838, 0.4189], ["O", 0.9654, 0.764, 0.6163], ["O", 0.2405, 0.8581, 0.2678], ["Sr", 0.5826, 0.74, 0.376], ["N", 0.3401, 0.2863, 0.6548], ["La", 0.6183, 0.4255, 0.7999], ["Sr", 0.7887, 0.5065, 0.6022], ["O", 0.133, 0.5173, 0.4234], ["O", 0.7641, 0.3363, 0.394], ["Sr", 0.5834, 0.0712, 0.3783], ["N", 0.5836, 0.2396, 0.5782], ["La", 0.2235, 0.9066, 0.3457], ["N", 0.8591, 0.5521, 0.4978], ["N", 0.2442, 0.7356, 0.5335], ["O", 0.4709, 0.7038, 0.8785], ["N", 0.9794, 0.4266, 0.6217], ["O", 0.4146, 0.0361, 0.2049], ["O", 0.7147, 0.8064, 0.6864], ["Sr", 0.1555, 0.6933, 0.6426], ["Sr", 0.7831, 0.17, 0.6043], ["Sr", 0.7493, 0.6946, 0.193], ["N", 0.2424, 0.3941, 0.542], ["N", 0.4045, 0.1512, 0.3508], ["Sr", 0.9504, 0.2539, 0.4182], ["O", 0.8519, 0.8767, 0.5015], ["Sr", 0.843, 0.0364, 0.3085], ["N", 0.002, 0.563, 0.9098], ["La", 0.2611, 0.9081, 0.7552], ["Sr", 0.2581, 0.2398, 0.754], ["N", 0.348, 0.9601, 0.6533], ["La", 0.159, 0.3637, 0.6419], ["O", 0.8582, 0.2001, 0.5004], ["N", 0.2604, 0.5678, 0.2502], ["Sr", 0.3293, 0.4301, 0.8652], ["O", 0.9702, 0.777, 0.2215], ["Sr", 0.7872, 0.8389, 0.6033], ["La", 0.4078, 0.9879, 0.5699], ["O", 0.966, 0.094, 0.6169], ["La", 0.6835, 0.9564, 0.4918], ["N", 0.4529, 0.4951, 0.7747], ["La", 0.8894, 0.3926, 0.7113], ["La", 0.5709, 0.3971, 0.3821], ["La", 0.6809, 0.6147, 0.4924], ["O", 0.5207, 0.379, 0.8782], ["Sr", 0.8497, 0.3619, 0.306], ["Sr", 0.2106, 0.2227, 0.3399], ["La", 0.5206, 0.2058, 0.6768], ["O", 0.0651, 0.3171, 0.727], ["O", 0.021, 0.6124, 0.3307], ["O", 0.5015, 0.0159, 0.4651], ["Sr", 0.0504, 0.8052, 0.5313], ["O", 0.3934, 0.8071, 0.3545], ["O", 0.8044, 0.3488, 0.7927], ["O", 0.5089, 0.7124, 0.4616], ["Sr", 0.9516, 0.9261, 0.4175], ["O", 0.4405, 0.8419, 0.7641], ["O", 0.7666, 0.6592, 0.3913], ["O", 0.0326, 0.2984, 0.3136], ["Sr", 0.976, 0.6002, 0.8194], ["Sr", 0.1778, 0.0136, 0.2224], ["O", 0.6607, 0.1063, 0.293], ["Sr", 0.4589, 0.5133, 0.2655], ["Sr", 0.5214, 0.8676, 0.68], ["La", 0.2132, 0.5666, 0.3369], ["Sr", 0.8836, 0.7256, 0.7139], ["Sr", 0.4692, 0.8729, 0.2593], ["O", 0.6142, 0.9178, 0.571], ["N", 0.792, 0.6685, 0.799], ["La", 0.4091, 0.3182, 0.5699], ["Sr", 0.5284, 0.5471, 0.6852], ["N", 0.9374, 0.4331, 0.2229], ["N", 0.3335, 0.6029, 0.6553], ["O", 0.1496, 0.2035, 0.8317], ["Sr", 0.6283, 0.0925, 0.7851], ["Sr", 0.2586, 0.7291, 0.8822], ["H", 0.4621, 0.0756, 0.1746], ["H", 0.878, 0.3851, 0.1928], ["H", 0.7556, 0.4706, 0.2395], ["H", 0.6961, 0.8568, 0.2452], ["H", 0.9874, 0.4633, 0.9097], ["H", 0.5454, 0.3544, 0.9085], ["H", 0.5292, 0.7261, 0.9069], ["H", 0.9085, 0.55, 0.9221]]}, "definitions": "The barrier for holes is the channel's valence edge less the insulator's, and that for electrons is the insulator's conduction edge less the channel's. By our own rule, the glass's valence edge passes over one filled level for every 20 anions, which in oxides usually puts it 0.2 to 0.7 eV under the highest, and with nitrogen can put it further. Its conduction edge passes over up to as many empty levels that are spread over fewer than ten atoms.", "notes_on_the_results": {"caveats": ["Half or more of this design's stacks partly crystallised, so its mean barriers aren't those of a wholly amorphous insulator."], "why_null": "Most of this design's stacks have no gap, so charge can cross their interfaces and pin the line-up. The mean barriers are left null, as are those of each stack with no gap."}, "run_times": ["r²SCAN and HSE06 on the channel in our DFT code, 2 runs (3 to 12 atoms): 22 to 28 s each on 16 vCPUs (AMD EPYC, Intel Xeon).", "melt, quench and vibrations of the glass with PET-MAD, 6 runs (100 atoms): 1,282 to 2,159 s each on 4 vCPUs (AMD EPYC).", "r²SCAN relaxation of the glass in our DFT code, 6 runs (100 atoms): 199 to 1,052 s each on 16 vCPUs (AMD EPYC, Intel Xeon).", "levels of the glass in our DFT code, once with HSE06 and twice with dielectric-dependent PBE0, 6 runs (100 atoms): 358 to 987 s each on 16 vCPUs (AMD EPYC, Intel Xeon).", "melt and quench of the film with PET-MAD, 16 runs (119 atoms): 1,651 to 2,405 s each on 4 vCPUs (AMD EPYC).", "relaxation of the sheet on the film with PET-MAD and D3, 16 runs (155 atoms): 292 to 1,172 s each on 4 vCPUs (AMD EPYC).", "r²SCAN+rVV10 relaxation of the stack in our DFT code, 16 runs (155 atoms): 101 to 219 s each on 16 vCPUs (AMD EPYC, Intel Xeon)."]}